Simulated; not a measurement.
{"formula": "HfCo5P2", "space_group": "Immm", "property": "magnetic ground state among collinear orders", "method": {"name": "r²SCAN", "program": "dft", "known_error": "On metals of V to Ni other than oxides and halides in our tests, it told rightly whether a magnet has a net moment or is an antiferromagnet in 82 of 96, made strong magnets' net moments 14% too large on average, and gave moments to 13 of 22 that have no magnetic order. Its competing phases and elements may have used any of our builds. Put on one zero, their energies agreed within 0.13 meV per atom in nine of ten, but about one magnetic run in fifty ended in another state."}, "notes": ["The moments are spins alone, and a site's is that within a sphere whose radius is about 0.4 of its atom's shortest bond.", "A label such as Co1 counts that element's sites, in the structure's order.", "The values with spin–orbit coupling rest on a further run, with no atom moved and the spins started along c. All the others leave it out.", "r²SCAN puts the magnetic metals Cr, Fe and Co too low in energy beside many of their compounds, so one that has been made can seem unstable, most of all where that element is among its competing phases.", "Plain r²SCAN's moments in the antiferromagnetic metals that we tested were about right where the measured ones are large, but 1 to 2 μB too high where those are about 2 μB or less. Plain r²SCAN also gives moments, small or large, to many metals that have no magnetic order."], "caution": "Some of these results are doubtful; see the notes after them.", "values": {"magnetic_order": "antiferromagnetic", "kind_of_order_is_decided_in_this_method": true, "net_moment_μB_per_formula_unit": 0.0, "site_moments_μB": {"Co1": [0.69, -0.69], "Co2": [0.26, -0.26]}, "with_spin_orbit": {"sizes_of_spin_moments_μB": {"Co": {"from": 0.29, "to": 0.72}}}, "without_it_on_the_same_k_points": {"sizes_of_spin_moments_μB": {"Co": {"from": 0.29, "to": 0.73}}}, "list_of_orders": [{"order": "the ground state's order (spins opposed in none of the Co2–Co2 pairs at 2.45 Å and all at 2.58 Å)", "energy_meV_per_magnetic_atom": -6.4}, {"order": "spins opposed in all of the Co2–Co2 pairs at 2.45 Å and half at 2.58 Å (0.3 μB on only 4/5 of the Co)", "energy_meV_per_magnetic_atom": -4.8}, {"order": "parallel spins (0.1 μB on Co)", "energy_meV_per_magnetic_atom": 0}, {"order": "no moments", "energy_meV_per_magnetic_atom": 2.0}]}, "structure": {"cell": {"a": 3.461, "b": 6.281, "c": 8.559}, "sites": [["Hf", "2a", 0, 0, 0], ["Co", "2d", 0.5, 0, 0.5], ["Co", "8l", 0, 0.1948, 0.3541], ["P", "4j", 0.5, 0, 0.2504]], "relaxed_in": "r²SCAN", "starting_structure": "a calculated one from the Alexandria database"}, "ground_state": {"method": "r²SCAN", "program": "dft", "energy_above_hull_meV_per_atom": 128}, "notes_on_the_results": {"notes": ["By their coarse meshes of k-points, the list's energies can be several meV off.", "Spins are parallel out to 3.46 Å, and opposed in all of the Co1–Co1 pairs at 5.58 Å and in none at 6.28 Å. That leaves out the Co atoms with smaller moments. The spins form alternating (001) layers, 4.3 Å apart. DFT often gives a metal weak moments that the real one lacks, so this one's may not be real.", "This is the lowest state found from 15 collinear starts. The list's distances and energies, per magnetic atom, are from rougher runs with fewer k-points, on the structure relaxed from parallel spins. With the two compared states relaxed and with the full k-points, this state lies 10.0 meV per magnetic atom below parallel spins. The atoms that count as magnetic here are 1/5 of the Co."]}}